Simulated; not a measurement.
{"formula": "Y2MnPt3Al4", "space_group": "P-4m2", "property": "plasma frequency and Fermi velocity", "method": {"name": "r²SCAN", "program": "The DFT code and BoltzTraP2 26.3.1", "known_error": "In our tests on 28 metals, its plasma frequencies missed the measured ones by 13% in the median and were mostly too high, most of all in the magnets Fe and FeSn, at 1.7 and 2.6 times the measured."}, "notes": ["BoltzTraP2 interpolated the bands from 1728 irreducible k-points. The sums over the Fermi surface are at 300 K, without spin–orbit coupling, averaged over magnetic domains. The plasma frequency is Drude's, unscreened. All electrons are taken to have one mean free path λ, which isn't calculated. Correlations that make electrons heavier are left out.", "These are the figures of the magnetic order that is given, and can change much with that order.", "The remaining notes are on the crystal's structure and ground state.", "r²SCAN can give a metal moments that are too large, or that the real one lacks, and can choose the wrong order."], "caution": "The crystal's structure or ground state is in some doubt; see the notes after the results.", "structure": {"cell": {"a": 4.113, "c": 10.853}, "sites": [["Y", "2g", 0, 0.5, 0.2517], ["Mn", "1a", 0, 0, 0], ["Pt", "1b", 0.5, 0.5, 0], ["Pt", "2g", 0, 0.5, 0.6343], ["Al", "1c", 0.5, 0.5, 0.5], ["Al", "1d", 0, 0, 0.5], ["Al", "2g", 0, 0.5, 0.862]], "relaxed_in": "r²SCAN", "starting_structure": "a calculated one from the Alexandria database"}, "values": {"plasma_frequency_eV": 3.02, "rms_fermi_velocity_1e5_m_per_s": 3.51, "resistivity_times_mean_free_path_1e-16_ohm_m2": 20.3, "lowest_plasma_frequency_eV": 1.88, "highest_plasma_frequency_eV": 3.46, "resistivity_times_mean_free_path_along_best_axis_1e-16_ohm_m2": 15.8, "resistivity_times_mean_free_path_along_worst_axis_1e-16_ohm_m2": 47.3}, "ground_state": {"method": "r²SCAN", "program": "dft", "energy_above_hull_meV_per_atom": 35, "magnetic_order": "antiferromagnetic"}, "notes_on_the_results": {"notes": ["The plasma frequency is 3.46 eV in the ab plane and 1.88 along c, with a root mean square of 3.02. On their own k-mesh, these sums have 0.52 states per eV and atom at the Fermi level.", "The resistivity times λ is 15.8 × 10⁻¹⁶ Ω m² in the ab plane and 47.3 along c, with a harmonic mean of 20.3.", "The remaining notes are on the crystal's structure and ground state.", "In its magnetic order, a distortion strains the crystal by up to 2.2% and shifts atoms by up to 0.04 Å, which is averaged out in the structure that is given."]}, "run_times": {"this_property": ["r²SCAN single point with band energies, 14 runs (20 atoms, 240 k-points, spin-polarised): from 60 s (bands at 46 k-points) to 2.6 min (bands at 320 k-points) on 16 vCPUs (AMD EPYC), summing to 26 min.", "BoltzTraP2, band interpolation and Boltzmann transport, 5 runs (20 atoms, 26 bands): from 3 s (46 irreducible k-points) to 19 s (1,728 irreducible k-points) on 4 vCPUs (AMD EPYC), summing to 38 s.", "Together these used 7.1 vCPU-hours."]}}